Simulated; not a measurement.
{"formula": "Y2NiRh4B4", "space_group": "Fmmm", "property": "optical response and colour of a metal", "method": {"name": "r²SCAN", "program": "dft", "known_error": "In our tests on 21 metals, its reflectance near 633 nm missed the measured one by 4 percentage points in the median, but by 19 to 28 in copper, TiN and AuAl₂, and in an earlier test by 38 in VN."}, "notes": ["The spectrum is that of independent particles, without local fields or spin–orbit coupling. The free electrons' damping isn't calculated, but taken as 0.1 eV. The transitions between bands are smeared by 0.1 eV, and their lifetimes, which would smooth peaks and dips, are left out.", "A reflectance is a flat surface's at normal incidence, and the colour is that of its mirror reflection in daylight. They and ε are means over polarisations. The film is free-standing and has that mean ε, and the sunlight is AM1.5G. The sphere is far smaller than the wavelength, and a value for a range is a mean over photon energy.", "The lowest plasmon is taken as the first energy at which ε₁ rises through zero with an ε₂ under 2, or under 5 if that zero is sharp. The strongest peak of energy loss can lie far higher. Over 8 eV ε₁ often grazes zero, so the plasmon can be many eV wide, and another zero could have counted. Its energy hasn't been tested against measurement."], "values": {"unscreened_plasma_energy_of_free_electrons_eV": 3.26, "least_unscreened_plasma_energy_over_polarisations_eV": 2.73, "polarisation_of_plasmon_and_onset": "along b", "lowest_plasmon_eV": 13.76, "interband_onset_eV": null, "reflectance_percent": {"450 nm": 42, "550 nm": 52, "633 nm": 54, "650 nm": 54}, "permittivity_at_633_nm": {"ε1": -0.14, "ε2": 20}, "interband_ε2": {"0.5 eV": 57, "0.75 eV": 27, "1 eV": 17, "1.25 eV": 23, "1.5 eV": 30, "2 eV": 20, "3 eV": 9.9, "5 eV": 9.0}, "plasmonic_quality_−ε1/ε2_at_633_nm": 0.01, "colour_CIELAB": {"L*": 77, "a*": -1, "b*": 10, "C*": 10}, "sunlight_absorbed_by_an_opaque_piece_percent": 47, "daylight_through_a_10_nm_film_percent": 27, "width_of_hyperbolic_range_eV": 0.0, "absorption_of_a_small_sphere_in_water_um2_per_um3": {"400 to 700 nm": 18, "700 to 1350 nm": 4.9}, "mean_interband_ε2_from_800_to_2500_nm": 27}, "structure": {"cell": {"a": 5.415, "b": 9.361, "c": 11.251}, "sites": [["Y", "8i", 0, 0, 0.3585], ["Ni", "4a", 0, 0, 0], ["Rh", "8e", 0.25, 0.25, 0], ["Rh", "8f", 0.25, 0.25, 0.25], ["B", "16m", 0, 0.1479, 0.132]], "relaxed_in": "r²SCAN", "starting_structure": "a calculated one, made by putting other elements into a structure from the Materials Project or the Crystallography Open Database and relaxing it with the learned potential PET-OMat"}, "ground_state": {"method": "r²SCAN", "program": "dft", "energy_above_hull_meV_per_atom": 25, "magnetic_order": "none"}, "notes_on_the_results": {"notes": ["The free electrons' plasma energy is 3.26 eV (2.7 along a, 3.7 along b and 3.3 along c). The plasmon is given for light polarised along b, where the crystal conducts best. That polarisation's ε₁ first rises through zero at 1.04 eV, but with an ε₂ of 15 that is too damped to count as a plasmon. The lowest zero that is sharp, or has little loss, is the plasmon at 13.76 eV.", "Up to 8 eV, the mean ε₂ of the transitions between bands has a local peak of 30 at 1.5 eV. For light polarised along b, the ε₂ of the transitions between bands is already over 1 at 0.3 eV, the lowest energy that is looked at, so no onset is given. A clear window, in which it stays under 1 just above the plasmon, is looked for only where the plasmon lies under 5 eV.", "At 633 nm, by axis, ε is 5.1 + 19i along a, −3.9 + 16i along b and −1.6 + 25i along c. Depending on the polarisation, it reflects 49% along a, 55% along b and 58% along c, a contrast of 9 points.", "The absorption of a small sphere of it in water has no strong, clear peak between 0.5 and 5 eV, but rises to 41 μm² per μm³ by 5 eV. The sphere's plasmon needs ε₁ near −3.5 and a small ε₂.", "From 5.67 eV to 7.97 eV, ε₁ is negative for one polarisation and positive for another, and that is the widest of several such stretches. But to count as hyperbolic it has to be larger in size than ε₂ in both, and no such range is 0.05 eV wide. Within that stretch it comes nearest at 6.43 eV, where ε is −0.27 + 6.8i along a, 1.7 + 9.7i along b and −1.6 + 8.6i along c."]}, "run_times": {"this_property": ["r²SCAN single point with independent-particle optics (11 atoms, 384 k-points, 192-point k-mesh for the optics, 144 bands, k·p interpolation between the k-points): 1.9 min on 4 vCPUs (AMD EPYC)."]}}